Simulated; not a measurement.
{"series": "cyclo[CH(SiI3)CHCHCHCH]* → cyclo[CH(SiI2)CHCHCHCH]* + I*, on the clean faces of conductors", "what_changes": "the face", "about": "These values are gathered from the members' own records, and the series may have further members that aren't given here. A pair of members is compared in the methods that have both. The methods disagree on it if two put it in opposite orders, each by more than any stated margin, and it's otherwise too close to tell if one is within that margin. Signs are counted likewise. A percentage is null where the mean size is within the margin. Agreement between methods doesn't show that they're right.", "quantities": [{"quantity": "the reaction's energy, in eV", "methods_and_checks": ["Plane-wave PAW DFT. rev-vdW-DF2 made the structures and vibrations, from starts that learned potentials proposed, and r²SCAN+rVV10, optB88-vdW and RPBE are single points on those structures. optB88-vdW is close kin to rev-vdW-DF2, so their agreement shows little, and RPBE has no dispersion, so it binds large fragments too weakly. A star marks what is adsorbed. Each fragment is alone in its cell on a clean face, where a film that grows is crowded and rough. Energies are electronic, with no zero-point energy unless they say so. Against 9 binding energies of H, O and small molecules on Ru, Rh and Ir, derived from measurements, the mean absolute error was 0.33 eV (29% of the mean size) in rev-vdW-DF2, 0.49 (43%) in r²SCAN+rVV10, 0.33 (29%) in optB88-vdW and 0.29 (25%) in RPBE. In rev-vdW-DF2, all of them were too strong. RPBE's error is mostly that of NH₃ and two alkanes, which it binds too weakly or not at all. In rev-vdW-DF2, 7 differences between them of over 0.2 eV (0.61 on average) were 25% off, and 100% had the right sign. So rev-vdW-DF2 missed our pass mark (0.2 eV and 25%, with differences under 50% off and 85% right in sign). Trends between faces are barely tested. No measured case had a halogen, a precursor or a large ligand, or was on Mo or a compound."], "members": [{"member": "C49-TiSi₂(021)", "note": "cyclo[CH(SiI3)CHCHCHCH]* is taken as it lands from the gas, with no full bond from its Si to the slab. A form with one may be much lower, and may be the one in which it lands on another face.", "rev-vdW-DF2": -1.12, "r²SCAN+rVV10": -1.09, "optB88-vdW": -0.89, "RPBE": -0.49}, {"member": "C54-TiSi₂(111)", "note": "cyclo[CH(SiI3)CHCHCHCH]* is taken as it lands from the gas, with no full bond from its Si to the slab. A form with one may be much lower, and may be the one in which it lands on another face.", "rev-vdW-DF2": -1.04, "r²SCAN+rVV10": -0.9, "optB88-vdW": -0.92, "RPBE": -0.75}, {"member": "C54-TiSi₂(131)", "note": "cyclo[CH(SiI3)CHCHCHCH]* is taken as it lands from the gas, with no full bond from its Si to the slab. A form with one may be much lower, and may be the one in which it lands on another face.", "rev-vdW-DF2": -2.16, "r²SCAN+rVV10": -2.32, "optB88-vdW": -2.1, "RPBE": -1.76}, {"member": "CoSi(100)", "note": "cyclo[CH(SiI3)CHCHCHCH]* is taken as it lands from the gas, with no full bond from its Si to the slab. A form with one may be much lower, and may be the one in which it lands on another face. cyclo[CH(SiI2)CHCHCHCH]* is 0.48 eV higher in rev-vdW-DF2 in the lowest pose found with no bond past the usual limit.", "rev-vdW-DF2": -2.06, "r²SCAN+rVV10": -2.22, "optB88-vdW": -1.81, "RPBE": -1.66}, {"member": "CoSi₂(110)", "note": "cyclo[CH(SiI3)CHCHCHCH]* is taken as it lands from the gas, with no full bond from its Si to the slab. A form with one may be much lower, and may be the one in which it lands on another face.", "rev-vdW-DF2": -1.48, "r²SCAN+rVV10": -1.71, "optB88-vdW": -1.39, "RPBE": -0.94}, {"member": "CoSi₂(111)", "note": "cyclo[CH(SiI3)CHCHCHCH]* is taken as it lands from the gas, with no full bond from its Si to the slab. A form with one may be much lower, and may be the one in which it lands on another face.", "rev-vdW-DF2": -1.19, "r²SCAN+rVV10": -1.48, "optB88-vdW": -0.98, "RPBE": -0.74}, {"member": "CsCl-type RuSi(110)", "note": "cyclo[CH(SiI3)CHCHCHCH]* is taken as it lands from the gas, with no full bond from its Si to the slab. A form with one may be much lower, and may be the one in which it lands on another face.", "rev-vdW-DF2": -2.04, "r²SCAN+rVV10": -2.09, "optB88-vdW": -1.86, "RPBE": -1.21}, {"member": "HfSi(210)", "rev-vdW-DF2": -1.45, "r²SCAN+rVV10": -1.47, "optB88-vdW": -1.5, "RPBE": -1.46}, {"member": "IrSi(011)", "note": "cyclo[CH(SiI3)CHCHCHCH]* is taken as it lands from the gas, with no full bond from its Si to the slab. A form with one may be much lower, and may be the one in which it lands on another face.", "rev-vdW-DF2": -2.18, "r²SCAN+rVV10": -2.32, "optB88-vdW": -2.04, "RPBE": -1.28}, {"member": "MnP-type RhSi(011)", "note": "cyclo[CH(SiI3)CHCHCHCH]* is taken as it lands from the gas, with no full bond from its Si to the slab. A form with one may be much lower, and may be the one in which it lands on another face.", "rev-vdW-DF2": -2.2, "r²SCAN+rVV10": -2.25, "optB88-vdW": -2.0, "RPBE": -1.48}, {"member": "Mo₃Si(110)", "rev-vdW-DF2": -1.02, "r²SCAN+rVV10": -1.04, "optB88-vdW": -0.89, "RPBE": -0.56}, {"member": "Mo₅Si₃(110)", "note": "cyclo[CH(SiI3)CHCHCHCH]* is taken as it lands from the gas, with no full bond from its Si to the slab. A form with one may be much lower, and may be the one in which it lands on another face.", "rev-vdW-DF2": -1.43, "r²SCAN+rVV10": -1.61, "optB88-vdW": -1.4, "RPBE": -1.41}, {"member": "NbSi₂(10-12)", "note": "cyclo[CH(SiI3)CHCHCHCH]* is taken as it lands from the gas, with no full bond from its Si to the slab. A form with one may be much lower, and may be the one in which it lands on another face. cyclo[CH(SiI2)CHCHCHCH]* is 0.14 eV higher in rev-vdW-DF2 in the lowest pose found with no bond past the usual limit.", "rev-vdW-DF2": -1.77, "r²SCAN+rVV10": -1.72, "optB88-vdW": -1.56, "RPBE": -1.25}, {"member": "NiSi(010)", "note": "cyclo[CH(SiI3)CHCHCHCH]* is taken as it lands from the gas, with no full bond from its Si to the slab. A form with one may be much lower, and may be the one in which it lands on another face. ", "rev-vdW-DF2": -1.61, "r²SCAN+rVV10": -1.7, "optB88-vdW": -1.48, "RPBE": -1.08}, {"member": "NiSi(111)", "note": "cyclo[CH(SiI3)CHCHCHCH]* is taken as it lands from the gas, with no full bond from its Si to the slab. A form with one may be much lower, and may be the one in which it lands on another face.", "rev-vdW-DF2": -1.58, "r²SCAN+rVV10": -1.67, "optB88-vdW": -1.5, "RPBE": -1.07}, {"member": "NiSi₂(111)", "note": "cyclo[CH(SiI3)CHCHCHCH]* is taken as it lands from the gas, with no full bond from its Si to the slab. A form with one may be much lower, and may be the one in which it lands on another face.", "rev-vdW-DF2": -1.0, "r²SCAN+rVV10": -1.13, "optB88-vdW": -1.0, "RPBE": -0.76}, {"member": "PtSi(011)", "note": "cyclo[CH(SiI3)CHCHCHCH]* is taken as it lands from the gas, with no full bond from its Si to the slab. A form with one may be much lower, and may be the one in which it lands on another face.", "rev-vdW-DF2": -1.23, "r²SCAN+rVV10": -1.34, "optB88-vdW": -1.14, "RPBE": -0.71}, {"member": "TaSi₂(10-12)", "note": "cyclo[CH(SiI3)CHCHCHCH]* is taken as it lands from the gas, with no full bond from its Si to the slab. A form with one may be much lower, and may be the one in which it lands on another face. I* moves an atom of the slab by 1.39 Å, so it doesn't simply lie on the face as that was cut.", "rev-vdW-DF2": -1.63, "r²SCAN+rVV10": -1.55, "optB88-vdW": -1.49, "RPBE": -0.8}, {"member": "TiSi(210)", "rev-vdW-DF2": -1.33, "r²SCAN+rVV10": -1.3, "optB88-vdW": -1.19}, {"member": "Ti₅Si₃(0001)", "note": "cyclo[CH(SiI3)CHCHCHCH]* is taken as it lands from the gas, with no full bond from its Si to the slab. A form with one may be much lower, and may be the one in which it lands on another face. cyclo[CH(SiI3)CHCHCHCH]* has no spin in r²SCAN+rVV10, which would make the slab a stronger magnet. Its energy includes rev-vdW-DF2's change with spin less the clean slab's, of -0.01 eV. cyclo[CH(SiI3)CHCHCHCH]* had the program's warning on its electronic state: unconfirmed state. I* has no spin in r²SCAN+rVV10, which would make the slab a stronger magnet. Its energy includes rev-vdW-DF2's change with spin less the clean slab's, of -0.03 eV. I* had the program's warning on its electronic state: unconfirmed state. cyclo[CH(SiI2)CHCHCHCH]* moves an atom of the slab by 0.95 Å, so it doesn't simply lie on the face as that was cut. cyclo[CH(SiI2)CHCHCHCH]* has no spin in r²SCAN+rVV10, which would make the slab a stronger magnet. Its energy includes rev-vdW-DF2's change with spin less the clean slab's, of -0.01 eV. cyclo[CH(SiI2)CHCHCHCH]* had the program's warning on its electronic state: unconfirmed state.", "rev-vdW-DF2": -3.06, "r²SCAN+rVV10": -3.08, "optB88-vdW": -3.01, "RPBE": -2.61}, {"member": "ZrSi₂(021)", "note": "cyclo[CH(SiI3)CHCHCHCH]* is taken as it lands from the gas, with no full bond from its Si to the slab. A form with one may be much lower, and may be the one in which it lands on another face.", "rev-vdW-DF2": -1.1, "r²SCAN+rVV10": -1.03, "optB88-vdW": -0.97, "RPBE": -0.55}, {"member": "hexagonal MoSi₂(10-11)", "note": "cyclo[CH(SiI3)CHCHCHCH]* is taken as it lands from the gas, with no full bond from its Si to the slab. A form with one may be much lower, and may be the one in which it lands on another face. I* moves an atom of the slab by 0.85 Å, so it doesn't simply lie on the face as that was cut. cyclo[CH(SiI2)CHCHCHCH]* moves an atom of the slab by 0.85 Å, so it doesn't simply lie on the face as that was cut.", "rev-vdW-DF2": -1.13, "r²SCAN+rVV10": -1.3, "optB88-vdW": -0.97, "RPBE": -0.31}, {"member": "tetragonal MoSi₂(110)", "rev-vdW-DF2": -1.5, "r²SCAN+rVV10": -1.64, "optB88-vdW": -1.34, "RPBE": -0.94}, {"member": "tetragonal MoSi₂(112)", "note": "cyclo[CH(SiI3)CHCHCHCH]* is taken as it lands from the gas, with no full bond from its Si to the slab. A form with one may be much lower, and may be the one in which it lands on another face. cyclo[CH(SiI2)CHCHCHCH]* moves an atom of the slab by 0.99 Å, so it doesn't simply lie on the face as that was cut.", "rev-vdW-DF2": -1.38, "r²SCAN+rVV10": -1.44, "optB88-vdW": -1.26, "RPBE": -0.92}, {"member": "δ-Ni₂Si(100)", "note": "cyclo[CH(SiI3)CHCHCHCH]* is taken as it lands from the gas, with no full bond from its Si to the slab. A form with one may be much lower, and may be the one in which it lands on another face.", "rev-vdW-DF2": -2.34, "r²SCAN+rVV10": -2.62, "optB88-vdW": -2.14, "RPBE": -2.12}]}, {"quantity": "the barrier, as the rise from the reactants to the highest of them, the top and the products, in eV"}]}